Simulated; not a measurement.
{"formula": "GaTaO4", "space_group": "P2/c", "property": "band gap", "method": {"name": "HSE06, without phonons or spin–orbit coupling, but for the values that name the coupling", "program": "dft", "known_error": "In our tests on 35 oxides of early transition metals to which it gave over 4 eV, HSE06's gap was always wider than the measured one, mostly an edge of absorption, by 1.0 eV on average."}, "notes": ["HSE06's band edges were sought on its k-mesh, at points where the ground state's bands lie at or near their edges, and where its own levels pointed to a narrower gap. So a place that symmetry doesn't fix is usually taken from those bands, and is only rough.", "The change that spin–orbit coupling makes to the gap is from HSE06 made self-consistent with it.", "Coordinates of k are in the reciprocal axes of the conventional cell."], "values": {"band_gap_eV": 5.17, "gap_type": "indirect", "valence_top_at": "Γ", "conduction_bottom_at": "near k = (0.12, 0.01, −0.45)", "least_direct_gap_eV": 5.38, "least_direct_gap_at": "near k = (0.1, 0.01, −0.42)", "band_gap_with_spin_orbit_eV": 5.17, "least_direct_gap_with_spin_orbit_eV": 5.37}, "measured": ["Measured: band gap 4.61 eV (powder, diffuse reflectance)."], "structure": {"cell": {"a": 4.595, "b": 5.574, "c": 4.966, "beta": 90.53}, "sites": [["Ga", "2e", 0, 0.1617, 0.25], ["Ta", "2f", 0.5, 0.6797, 0.25], ["O", "4g", 0.229, 0.1139, 0.9207], ["O", "4g", 0.2718, 0.386, 0.4194]], "relaxed_in": "r²SCAN", "starting_structure": "a calculated one from the Materials Cloud three-dimensional crystals database, as copied in the data set Massive Atomic Diversity"}, "ground_state": {"method": "r²SCAN", "program": "dft", "energy_above_hull_meV_per_atom": 0, "band_gap_eV": 4.09, "band_gap_with_spin_orbit_eV": 4.08, "magnetic_order": "none"}, "run_times": {"this_property": ["HSE06 single point with band energies, 2 runs (12 atoms): 22 s (36 k-points, bands at 3 k-points) and 74 s (48 k-points, bands at 8 k-points) on 16 vCPUs.", "HSE06+SOC single point with band energies (12 atoms, 36 k-points, bands at 3 k-points): 2.2 min on 16 vCPUs (AMD EPYC).", "Together these used 62 vCPU-minutes."]}}